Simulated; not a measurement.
{"formula": "TaMo2O6", "space_group": "P4_2nm", "property": "dielectric response", "method": {"name": "r²SCAN+U (U = 2.7 eV on Mo) finite displacements for the vibrations and the Born charges, by forces and Berry phases, and HSE06 perturbation theory for the electronic permittivity, at 0 K, in its magnetic order", "program": "dft", "known_error": "In our tests of this method on magnetic insulators in which HSE06 gave a value, most of them with a U, the electronic permittivity was typically 5% from the measured one (12 crystals, whose mean errors reached 10%), and the static one typically 7% (15, many measured at room temperature, whose mean errors reached 21%), but no tested crystal had a moment on a 4d or 5d metal."}, "notes": ["Perturbation theory here doesn't take r²SCAN with spin, so the electronic permittivity is HSE06's, on the same structure.", "The indices and the reflectance, at normal incidence, hold well below the gap and above the vibrations, and the polarisability is by Clausius and Mossotti's relation. A single permittivity is a mean over directions, and the single index and the reflectance follow from the mean electronic permittivity. The principal indices are listed lowest first, and the birefringence is their spread.", "Tensors have x along a and y in the plane of a and b, and a Born tensor is that of the atom at its site's listed position, with a row for each direction of the field. An element's sites are numbered in the structure's order.", "The listed frequencies are harmonic, at Γ and transverse, with each degenerate set given once, and a negative one is imaginary. Stability away from Γ wasn't calculated.", "The values leave out spin–orbit coupling.", "The remaining notes are on the crystal's structure and ground state.", "The gap in r²SCAN+U may be too narrow, but a U on Mo or W can also open a gap in a crystal that is really a metal.", "r²SCAN+U can choose the wrong magnetic order, or give one to a crystal that really has none.", "With a U, an order of the d orbitals can distort a crystal far more than it really does."], "caution": "Some of these results are doubtful; see the notes after them.", "values": {"static_permittivity": null, "electronic_permittivity": 7.76, "ionic_permittivity": null, "refractive_index": 2.79, "principal_refractive_indices": [2.715, 2.82, 2.82], "birefringence": 0.105, "reflectance_below_the_gap": 0.222, "electronic_polarisability_Å3_per_formula_unit": 17.6, "static_permittivity_tensor": null, "electronic_permittivity_tensor": [[7.95, 0, 0], [0, 7.95, 0], [0, 0, 7.37]], "born_charges_e": [{"site": "Ta", "mean": 8.03, "tensor": [[7.89, -0.64, 0], [-0.64, 7.89, 0], [0, 0, 8.31]]}, {"site": "Mo1", "mean": 5.62, "tensor": [[5.55, -1.71, 0], [-1.71, 5.55, 0], [0, 0, 5.76]]}, {"site": "Mo2", "mean": 3.27, "tensor": [[3.2, -0.73, 0], [-0.73, 3.2, 0], [0, 0, 3.41]]}, {"site": "O1", "mean": -2.6, "tensor": [[-2.24, -1.11, -0.43], [-1.11, -2.24, -0.43], [-0.37, -0.37, -3.31]]}, {"site": "O2", "mean": -2.81, "tensor": [[-2.95, -1.78, 0.97], [-1.78, -2.95, 0.97], [0.5, 0.5, -2.54]]}, {"site": "O3", "mean": -3.05, "tensor": [[-3.13, -1.86, -0.15], [-1.86, -3.13, -0.15], [-0.34, -0.34, -2.89]]}], "infrared_active_frequencies_cm-1": [-209, 93, 168, 215, 224, 241, 263, 275, 284, 303, 348, 388, 425, 434, 485, 492, 522, 537, 583, 616, 672, 797], "permittivity_that_each_adds": null, "other_optical_frequencies_cm-1": [136, 150, 215, 235, 244, 252, 317, 383, 392, 443, 552, 581, 613, 713, 808], "highest_polar_longitudinal_frequency_cm-1": 797}, "structure": {"cell": {"a": 4.763, "c": 9.396}, "sites": [["Ta", "2a", 0, 0, 0], ["Mo", "2a", 0, 0, 0.3331], ["Mo", "2a", 0, 0, 0.664], ["O", "4c", 0.1898, 0.1898, 0.1588], ["O", "4c", 0.2012, 0.2012, 0.8394], ["O", "4c", 0.2064, 0.2064, 0.4931]], "relaxed_in": "r²SCAN+U (U = 2.7 eV on Mo)", "starting_structure": "a calculated one from the Alexandria database"}, "ground_state": {"method": "r²SCAN+U", "program": "dft", "energy_above_hull_meV_per_atom": 16, "magnetic_order": "antiferromagnetic"}, "notes_on_the_results": {"notes": ["The static permittivity is too unsure to count as a result. A vibration at Γ is imaginary, at 209i cm⁻¹, so in r²SCAN+U the crystal would distort, unless zero-point motion or heat holds it. The ions' response holds only at a minimum. Moving the atoms along the vibration at 209i cm⁻¹ would lower the space group to Cm or Pc, or further, depending on how its components are combined. From the electrons and the real vibrations alone, the static permittivity would be 20.0 in the plane of a and b and 23.5 along c, with a mean of 21.2.", "The lowest optical vibration's kinetic energy is 76% O, 13% Ta and 11% Mo, and the highest one's 98% O.", "By site, the lowest vibration's kinetic energy is 40% O1, 27% O3, 13% Ta and 11% Mo2.", "Where the gap without exact exchange is narrow or closed, as it is here, HSE06's electronic permittivity can be far off.", "For comparison, the crystal was relaxed again and calculated wholly in PBEsol, with a U of 4.38 eV on Mo. Its volume there is 0.7% smaller. That gives a mean electronic permittivity of 7.57 and no firm static one, with the lowest vibration at 102i cm⁻¹. That relaxation, and any run in PBEsol with phonons or Berry phases, count in this record's times, but not in its values.", "The remaining notes are on the crystal's structure and ground state.", "The crystal's relaxation began in space group P4_2/mnm with 18 atoms in the primitive cell, and didn't keep that symmetry.", "A U works against bonds between atoms of Mo or W, and favours moments in their place: in our tests with r²SCAN, it removed the pairs of MoO₂'s measured structure, and took the real La₂Mo₂O₇ from 9 to 67 meV per atom above the hull. Here such atoms have moments and lie near enough to bond, so those moments, the structure and any gap may be false, and the crystal may seem more stable than it is."]}, "run_times": {"this_property": ["r²SCAN+U finite-difference Γ-point phonons with their ground state (18 atoms, 100 k-points, spin-polarised): 16 min on 16 vCPUs (AMD EPYC).", "r²SCAN+U single point with Berry-phase polarisation, 22 runs (18 atoms, 256 k-points, spin-polarised): 83 s to 3.2 min each on 16 vCPUs (AMD EPYC), summing to 49 min.", "HSE06 single point (18 atoms, 75 k-points, spin-polarised): 3.4 min on 16 vCPUs (AMD EPYC).", "HSE06 DFPT permittivity and Born charges with their ground state (18 atoms, 75 k-points, 256-point k-mesh for the field's response in a reduced basis, 18-point k-mesh for the exact exchange in that response, spin-polarised): 57 min on 32 vCPUs (AMD EPYC).", "PBEsol+U single point, 4 runs (18 atoms, spin-polarised): from 13 s (32 k-points, light settings) to 24 s (75 k-points) on 4 vCPUs (AMD EPYC), summing to 73 s.", "PBEsol+U search for the lowest filling of the orbitals, 2 runs (18 atoms, 18 k-points, spin-polarised, light settings): 10 to 63 s each on 4 vCPUs (AMD EPYC).", "PBEsol+U relaxation, 2 runs (18 atoms, spin-polarised): 18 s (192 k-points, 2 steps) and 21 s (75 k-points, 9 steps) on 16 vCPUs (AMD EPYC).", "PBEsol+U single point with band energies, 6 runs (18 atoms, 192 k-points, spin-polarised): from 14 s to 22 s (both of those: bands at 18 k-points) on 16 vCPUs (AMD EPYC), summing to 1.8 min.", "PBEsol+U DFPT Γ-point phonons, permittivity and Born charges with their ground state (18 atoms, 100 k-points, 400-point k-mesh for the field's response in a reduced basis, spin-polarised): 18 min on 16 vCPUs (AMD EPYC).", "Together these used 54 vCPU-hours."]}}